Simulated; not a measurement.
{"material": "amorphous SiO₂/largely crystalline HfO₂ with an oxide layer of 50% La and 50% Ta", "family": "dipole layers between amorphous silica and largely crystalline hafnia", "design": {"dopant": "La", "codopant": "Ta", "share": 50}, "added_cations_1e14_per_cm2": {"La": 3.63, "Ta": 3.63}, "method": "Learned potentials made this structure. NEP89 quenched the two films, and PET-MAD relaxed them, and then, with every mass set to 25 u, melted the middle of the stack at 5000 K, held it at 3200 K for 4.5 ps, cooled it to 1400 K in 9 ps and then to 100 K, and relaxed it. r²SCAN at 500 eV (PAW, Γ point, dipole correction) then relaxed it for up to 12 steps, towards 0.12 eV/Å. Atoms tagged 0 stayed where the potentials put them, and those tagged 2 moved as one body. The undoped stacks' and crystalline oxides' values were calculated beforehand in the DFT code, with the same PAW files. A threshold shift is the vacuum step of a blank, which is the same stack with a layer of HfO₂, less this stack's.", "check_against_measurements": "This method missed its check: for six elements, differences between mean shifts were 0.32 V off, where 0.25 was allowed and predicting no change gives 0.44. That supports a large change's direction, and not its size. The other quantities are unchecked.", "limits": "There is no silicon channel, gate metal or fixed charge, and the layer was put at the interface by hand. The potentials have no explicit long-range electrostatics. PET-MAD's energies favour large dipoles more than r²SCAN's do, so it probably exaggerates differences between layers. The slab's free faces can set its gap. The melt's height is fixed by an assumed volume for each oxide, which the added thickness mostly repeats.", "note": "This is one small glass. Its step scatters from glass to glass by 0.6 to 1.2 V, depending on the layer, so only the mean of many is a prediction. A state's shares are as the DFT code divides it among the atoms, and another division would give other shares.", "zero_of_the_shifts": "The blank only adds HfO₂ to HfO₂, which should shift nothing, yet its vacuum step lies 0.26 ± 0.05 V from that of the stack with no layer, for an unknown cause. So the zero of these shifts is unsure by about that much, and those from the blank were mostly more negative than the measured ones.", "threshold_shift_of_all_cells_V": {"mean": -0.384, "standard_error": 0.066, "cells": 128, "mean_from_the_stack_with_no_layer": -0.119}, "r2SCAN": {"vacuum_step_hafnia_less_silica_eV": 0.163, "slab_gap_eV": 3.572, "highest_filled_state_shares": {"O": 0.95, "Si": 0.0, "Hf": 0.05, "Ta": 0.0, "La": 0.0}, "lowest_empty_state_shares": {"O": 0.37, "Si": 0.0, "Hf": 0.09, "Ta": 0.52, "La": 0.02}, "threshold_shift_V": -1.786, "largest_force_left_eV_per_angstrom": 0.465, "dopants": {"La": {"effective_coordination_number": 5.11, "oxygen_bond_angstrom": 2.415, "share_of_its_oxygens_on_Si": 0.33, "share_of_its_oxygens_on_Hf": 0.61}, "Ta": {"effective_coordination_number": 4.6, "oxygen_bond_angstrom": 1.917, "share_of_its_oxygens_on_Si": 0.24, "share_of_its_oxygens_on_Hf": 0.53}}, "Si_O_Si_bridges": 43, "oxygens_on_one_Si": 10, "O_O_bonds": 0}, "structure_from_the_learned_potentials": {"cell_angstrom": [10.5, 10.5, 30.0], "elements": "O Si O Si O O O Si Si Si Si O O O O O O O Si O O O O O O O O Si Si O O O Si Si Si Si O O O O O Si O Si Si O O Si O O O Si Si Si O O Si O O O O O O O O O O Si Si O O Si O O O O Hf O Hf O Hf O O O O O O O Hf O O O O Hf O Hf Hf Hf Hf Hf O O O O O O O O Hf Hf O O O O O O O O Hf Hf O O Hf O Hf O O Hf O Hf O Hf O O Hf O Hf O Hf Hf O Hf O O Ta Ta O Ta O La O O O O O La O La O O Ta O O O O La O O", "tags": "111000110111011110001100110111010010110011110001111000000001000001000001122112111111121221121221221122221211112111222112122222222112112122121122111111111111111111111111", "positions_angstrom": [[8.343, 5.38, 12.43], [1.803, 4.153, 16.336], [6.763, 2.643, 10.151], [8.991, 2.382, 6.559], [5.299, 9.043, 7.458], [9.316, 6.219, 5.473], [10.418, 7.97, 15.714], [9.315, 1.419, 11.528], [4.609, 7.704, 8.041], [1.73, 2.896, 11.216], [6.567, 2.644, 11.778], [2.078, 9.697, 10.239], [9.418, 9.768, 7.82], [3.008, 7.549, 11.699], [6.882, 5.571, 9.745], [1.978, 4.0, 10.023], [4.215, 5.198, 9.882], [3.86, 3.095, 8.346], [1.38, 1.75, 6.918], [6.755, 5.609, 5.465], [2.629, 3.169, 12.571], [4.954, 7.622, 9.617], [10.026, 8.776, 5.472], [5.055, 3.831, 6.206], [6.239, 4.017, 12.588], [8.831, 1.092, 10.023], [8.08, 2.36, 7.912], [5.47, 6.197, 10.229], [9.674, 6.053, 11.795], [9.378, 7.658, 12.128], [10.437, 7.407, 7.67], [8.018, 2.023, 12.353], [5.292, 5.45, 6.139], [2.692, 6.386, 6.49], [2.52, 0.594, 9.548], [8.342, 5.941, 9.098], [5.676, 6.339, 11.831], [9.535, 5.689, 10.164], [0.071, 2.704, 6.831], [8.96, 0.892, 5.854], [2.608, 1.563, 10.842], [2.535, 9.045, 11.69], [0.586, 5.588, 12.357], [10.155, 8.986, 11.674], [9.948, 10.167, 6.322], [8.339, 5.241, 7.658], [8.464, 3.611, 5.64], [7.526, 1.57, 9.183], [9.571, 10.436, 12.172], [1.07, 9.056, 12.511], [5.136, 9.184, 16.772], [4.161, 2.634, 6.824], [5.199, 0.071, 7.973], [8.218, 5.172, 6.039], [0.951, 0.298, 6.319], [2.693, 2.35, 6.152], [10.4, 7.28, 6.04], [2.547, 5.174, 7.583], [3.906, 0.121, 8.951], [10.237, 8.843, 10.07], [8.208, 7.57, 8.939], [5.4, 6.366, 7.506], [3.919, 6.022, 5.455], [6.625, 0.3, 8.68], [1.715, 1.569, 8.481], [5.287, 1.727, 12.039], [4.995, 1.237, 6.847], [9.597, 8.398, 8.67], [3.162, 4.442, 8.91], [3.12, 7.67, 7.384], [1.366, 6.71, 5.638], [6.782, 5.56, 12.795], [2.63, 4.683, 15.071], [1.749, 9.687, 24.54], [1.75, 6.189, 24.545], [0.102, 5.937, 20.863], [4.288, 4.613, 20.402], [1.747, 2.687, 24.541], [6.681, 2.35, 18.976], [7.599, 8.078, 16.704], [4.082, 0.882, 20.433], [1.853, 5.424, 17.369], [5.138, 2.635, 20.83], [2.533, 3.898, 19.778], [10.394, 1.033, 18.67], [4.154, 4.439, 22.531], [0.54, 7.45, 18.428], [9.403, 4.445, 22.53], [2.9, 7.938, 24.116], [8.188, 3.117, 17.815], [0.237, 3.688, 15.926], [9.407, 7.937, 22.532], [4.11, 6.269, 18.817], [2.896, 0.938, 24.113], [6.674, 0.94, 22.728], [1.497, 5.813, 19.459], [0.314, 9.687, 23.011], [5.564, 6.189, 23.015], [4.222, 7.801, 20.39], [6.953, 9.584, 17.981], [9.4, 0.944, 22.528], [1.429, 4.439, 22.726], [9.44, 9.691, 24.479], [9.438, 2.692, 24.481], [7.555, 0.44, 19.472], [9.442, 6.189, 24.487], [2.743, 8.647, 19.317], [6.663, 9.532, 14.537], [7.198, 0.983, 14.969], [9.184, 4.545, 20.329], [6.678, 4.44, 22.725], [0.116, 2.592, 20.838], [1.817, 9.856, 16.967], [4.966, 9.699, 20.909], [4.15, 0.939, 22.531], [7.001, 6.189, 24.544], [4.191, 9.69, 24.489], [2.865, 6.236, 20.884], [9.296, 0.98, 20.416], [8.145, 0.94, 24.113], [5.015, 1.125, 18.688], [4.191, 6.186, 24.484], [8.15, 7.938, 24.115], [1.434, 7.938, 22.725], [2.896, 4.437, 24.115], [6.998, 2.691, 24.542], [6.681, 7.938, 22.727], [5.56, 2.69, 23.015], [7.0, 9.688, 24.541], [0.939, 9.603, 18.887], [9.224, 9.18, 18.13], [5.562, 9.688, 23.016], [5.718, 4.185, 18.868], [0.087, 9.895, 20.746], [0.311, 2.689, 23.012], [6.77, 0.884, 16.877], [8.148, 4.44, 24.114], [1.425, 0.938, 22.724], [1.21, 2.551, 18.992], [0.313, 6.19, 23.015], [6.039, 8.155, 19.119], [6.245, 6.191, 18.54], [4.156, 7.944, 22.534], [4.188, 2.688, 24.483], [9.478, 7.511, 17.17], [5.955, 7.89, 15.258], [8.024, 2.798, 20.439], [8.895, 3.878, 16.303], [7.774, 3.113, 15.071], [3.24, 7.392, 16.923], [0.17, 2.375, 11.493], [3.496, 10.112, 12.479], [6.655, 6.407, 14.156], [2.253, 2.782, 17.164], [0.049, 4.287, 18.854], [0.498, 10.171, 14.952], [4.168, 7.67, 14.737], [3.801, 0.757, 16.619], [8.793, 5.723, 16.56], [5.559, 6.172, 20.877], [3.682, 1.387, 13.142], [2.398, 1.054, 14.502], [8.101, 5.826, 19.269], [9.097, 0.65, 15.089], [4.962, 1.407, 14.554], [2.803, 5.694, 13.009], [5.591, 6.515, 16.684], [2.329, 0.874, 19.509]]}, "structure_after_r2SCAN": {"cell_angstrom": [10.5, 10.5, 30.0], "elements": "O Si O Si O O O Si Si Si Si O O O O O O O Si O O O O O O O O Si Si O O O Si Si Si Si O O O O O Si O Si Si O O Si O O O Si Si Si O O Si O O O O O O O O O O Si Si O O Si O O O O Hf O Hf O Hf O O O O O O O Hf O O O O Hf O Hf Hf Hf Hf Hf O O O O O O O O Hf Hf O O O O O O O O Hf Hf O O Hf O Hf O O Hf O Hf O Hf O O Hf O Hf O Hf Hf O Hf O O Ta Ta O Ta O La O O O O O La O La O O Ta O O O O La O O", "tags": "111000110111011110001100110111010010110011110001111000000001000001000001122112111111121221121221221122221211112111222112122222222112112122121122111111111111111111111111", "positions_angstrom": [[8.189, 5.469, 12.535], [1.083, 3.958, 16.128], [6.598, 2.429, 10.254], [8.991, 2.382, 6.559], [5.299, 9.043, 7.458], [9.316, 6.219, 5.473], [9.676, 7.855, 15.453], [9.377, 1.456, 11.45], [4.609, 7.704, 8.041], [1.779, 2.899, 11.166], [6.61, 2.538, 11.913], [1.993, 9.791, 10.258], [9.418, 9.768, 7.82], [2.914, 7.51, 11.492], [6.866, 5.559, 9.704], [1.978, 4.025, 10.006], [4.222, 5.204, 9.838], [3.86, 3.095, 8.346], [1.38, 1.75, 6.918], [6.755, 5.609, 5.465], [2.602, 3.171, 12.556], [4.967, 7.636, 9.6], [10.026, 8.776, 5.472], [5.055, 3.831, 6.206], [6.128, 3.999, 12.43], [8.862, 1.123, 9.96], [8.08, 2.36, 7.912], [5.463, 6.2, 10.195], [9.516, 6.086, 11.85], [9.232, 7.714, 12.085], [10.437, 7.407, 7.67], [8.211, 2.234, 12.248], [5.292, 5.45, 6.139], [2.692, 6.386, 6.49], [2.537, 0.62, 9.548], [8.342, 5.941, 9.098], [5.629, 6.384, 11.779], [9.463, 5.664, 10.222], [0.071, 2.704, 6.831], [8.96, 0.892, 5.854], [2.764, 1.63, 10.802], [2.466, 9.004, 11.651], [0.421, 5.632, 12.408], [10.117, 8.967, 11.626], [9.948, 10.167, 6.322], [8.339, 5.241, 7.658], [8.464, 3.611, 5.64], [7.501, 1.566, 9.198], [9.571, 10.45, 12.086], [1.006, 8.953, 12.48], [4.418, 8.923, 16.56], [4.161, 2.634, 6.824], [5.199, 0.071, 7.973], [8.218, 5.172, 6.039], [0.951, 0.298, 6.319], [2.693, 2.35, 6.152], [10.4, 7.28, 6.04], [2.547, 5.174, 7.583], [3.906, 0.121, 8.951], [10.275, 8.796, 10.042], [8.208, 7.57, 8.939], [5.4, 6.366, 7.506], [3.919, 6.022, 5.455], [6.625, 0.3, 8.68], [1.715, 1.569, 8.481], [5.614, 1.497, 12.656], [4.995, 1.237, 6.847], [9.597, 8.398, 8.67], [3.162, 4.442, 8.91], [3.12, 7.67, 7.384], [1.366, 6.71, 5.638], [6.6, 5.526, 12.788], [1.998, 4.636, 14.995], [0.925, 9.335, 24.325], [0.926, 5.837, 24.33], [-0.717, 5.601, 20.645], [3.482, 4.25, 20.187], [0.923, 2.335, 24.326], [5.974, 2.019, 18.714], [6.882, 7.903, 16.479], [3.324, 0.536, 20.234], [1.06, 5.17, 17.219], [4.311, 2.288, 20.622], [1.711, 3.612, 19.559], [9.634, 0.727, 18.46], [3.33, 4.088, 22.316], [-0.226, 7.195, 18.192], [8.58, 4.093, 22.315], [2.076, 7.586, 23.901], [7.475, 2.853, 17.619], [-0.452, 3.521, 15.646], [8.583, 7.585, 22.316], [3.346, 5.917, 18.598], [2.072, 0.586, 23.898], [5.851, 0.588, 22.513], [0.681, 5.53, 19.267], [-0.51, 9.335, 22.796], [4.741, 5.837, 22.8], [3.446, 7.471, 20.176], [6.197, 9.314, 17.862], [8.577, 0.592, 22.313], [0.605, 4.088, 22.511], [8.616, 9.339, 24.264], [8.614, 2.34, 24.266], [6.801, 0.101, 19.344], [8.618, 5.837, 24.272], [1.989, 8.343, 19.087], [5.937, 9.36, 14.36], [6.481, 0.806, 14.793], [8.393, 4.179, 20.125], [5.855, 4.089, 22.51], [-0.655, 2.271, 20.612], [1.075, 9.646, 16.752], [4.192, 9.351, 20.705], [3.326, 0.587, 22.316], [6.177, 5.837, 24.329], [3.367, 9.338, 24.274], [2.069, 5.92, 20.651], [8.542, 0.645, 20.218], [7.322, 0.588, 23.898], [4.351, 0.674, 18.522], [3.367, 5.835, 24.269], [7.326, 7.586, 23.9], [0.61, 7.587, 22.51], [2.073, 4.085, 23.9], [6.174, 2.339, 24.327], [5.857, 7.586, 22.512], [4.737, 2.338, 22.8], [6.176, 9.336, 24.326], [0.177, 9.306, 18.679], [8.47, 8.918, 17.976], [4.738, 9.336, 22.801], [4.908, 3.8, 18.641], [-0.644, 9.57, 20.528], [-0.513, 2.338, 22.797], [6.158, 0.621, 16.751], [7.324, 4.088, 23.899], [0.601, 0.586, 22.509], [0.419, 2.267, 18.766], [-0.511, 5.838, 22.8], [5.266, 7.808, 18.907], [5.468, 5.827, 18.378], [3.332, 7.593, 22.319], [3.364, 2.337, 24.268], [8.745, 7.329, 16.899], [5.323, 7.733, 15.121], [7.25, 2.438, 20.217], [8.215, 3.676, 16.153], [7.103, 2.942, 14.912], [2.558, 6.991, 16.697], [0.266, 2.326, 11.378], [3.445, 10.056, 12.43], [6.233, 6.251, 14.159], [1.499, 2.551, 16.92], [-0.769, 3.956, 18.589], [-0.16, 10.06, 14.795], [3.54, 7.385, 14.489], [3.035, 0.491, 16.611], [8.095, 5.524, 16.439], [4.745, 5.814, 20.655], [3.381, 1.314, 13.163], [1.883, 0.927, 14.117], [7.257, 5.43, 19.149], [8.388, 0.46, 14.809], [4.305, 1.375, 14.774], [2.647, 5.717, 12.955], [4.884, 6.264, 16.509], [1.629, 0.6, 19.189]]}, "run_times": ["melt and quench of 2 cells with the learned potential PET-MAD, 64 runs (168 atoms): 2,310 to 6,753 s each on 4 vCPUs (AMD EPYC, Intel Xeon).", "r²SCAN relaxation, 128 runs (168 atoms): 128 to 709 s each on 16 vCPUs (AMD EPYC, Intel Xeon).", "HSE06 single point, 4 runs (168 atoms): 451 to 754 s each on 16 vCPUs (AMD EPYC)."]}